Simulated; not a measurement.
{"formula": "RuBrF4", "space_group": "P1", "property": "effective masses", "method": {"name": "r²SCAN+rVV10 without spin–orbit coupling or phonons, as the bare bands' conductivity masses, averaged over each edge's carriers at 300 K", "program": "The DFT code and BoltzTraP2 26.3.1", "known_error": "Our tests don't cover masses that fail their checks, or that are from a gap under 0.1 eV."}, "notes": ["Values are capped at 50 mₑ. A heavier mass is only rough, and the interpolation's noise can make it far too light.", "The remaining notes are on the crystal's structure and ground state.", "Without a U, the gap in r²SCAN+rVV10 of a compound with moments on an open d shell can be several times too narrow.", "r²SCAN+rVV10 can choose the wrong magnetic order, or give one to a crystal that really has none."], "caution": "Some of these results are doubtful; see the notes after them.", "values": {"electron_mass_mₑ": null, "hole_mass_mₑ": null}, "structure": {"cell": {"a": 4.939, "b": 5.274, "c": 9.385, "alpha": 115.11, "beta": 93.16, "gamma": 89.97}, "sites": [["Ru", "1a", 0, 0, 0], ["Ru", "1a", 0.5002, 0.4994, 0.9987], ["Br", "1a", 0.1947, 0.7558, 0.4571], ["Br", "1a", 0.6493, 0.7415, 0.5401], ["F", "1a", 0.1207, 0.7952, 0.8028], ["F", "1a", 0.1712, 0.7247, 0.0684], ["F", "1a", 0.3441, 0.2248, 0.068], ["F", "1a", 0.3386, 0.2976, 0.8017], ["F", "1a", 0.6645, 0.7047, 0.1949], ["F", "1a", 0.6565, 0.7744, 0.93], ["F", "1a", 0.83, 0.2748, 0.9307], ["F", "1a", 0.8785, 0.2009, 0.1969]], "relaxed_in": "r²SCAN+rVV10", "starting_structure": "a calculated one from the Alexandria database"}, "ground_state": {"method": "r²SCAN+rVV10", "program": "dft", "energy_above_hull_meV_per_atom": 40, "magnetic_order": "ferrimagnetic", "kind_of_order_is_decided_in_this_method": false}, "notes_on_the_results": {"notes": ["Carrier masses, by BoltzTraP2 on the DFT code's bands in r²SCAN+rVV10 without spin–orbit coupling, whose gap is 0.06 eV. They are averaged over the carriers in all of a band edge's valleys at 300 K, with one relaxation time. Below, k is in the reciprocal axes of the conventional cell. The figures in these notes are only a guide, and aren't given as values.", "Electrons, whose edge lies at a point near k = (0.44, 0.44, −0.03): 3.19 mₑ at 5° from [110], 3.45 at 9° from [1−10] and 130 normal to the ab plane, with a harmonic mean of 4.90. Within the layers the mass runs from 3.19 mₑ at 5° from [110] to 3.45 at 9° from [1−10], with a harmonic mean of 3.31. Their density-of-states mass, that of one band with both spins which would hold as many carriers as all their valleys do, is 8.21 mₑ. At the edge's own wavevector, the next band of its spin lies 0.27 eV higher. Among the states within 0.1 eV of the edge, that vertical distance falls to about 0.12 eV. The other spin's edge lies at about the same level.", "Holes, whose edge lies at the zone-boundary point k = (0.5, 0, 0): 0.14 mₑ along a, 27.0 at 6° from c and 70 at 4° from the normal to the ac plane, with a harmonic mean of 0.40. Within the layers the mass runs from 0.14 mₑ along a to 58 along b, with a harmonic mean of 0.27. Their density-of-states mass, that of one band with both spins which would hold as many carriers as all their valleys do, is 3.41 mₑ. At the edge's own wavevector, the next band of its spin lies 0.98 eV lower. Among the states within 0.1 eV of the edge, that vertical distance falls to about 0.85 eV. The other spin's edge lies about 0.01 eV lower.", "With a gap under 0.1 eV the masses are unsure, since a slight error in the levels could close it, or change a light mass greatly.", "The remaining notes are on the crystal's structure and ground state.", "The magnetic order is undecided, since the lowest states are too close to rank with confidence. Its opposed Ru moments are equal, as in an antiferromagnet, and it counts as ferrimagnetic only because no symmetry relates their sites.", "The ground state leaves out spin–orbit coupling, which is strong on Ru, and can change or remove the moments, and with them the order and any gap."]}, "run_times": {"this_property": ["r²SCAN+rVV10 single point with band energies, 6 runs (12 atoms, 480 k-points, spin-polarised): from 88 s (bands at 1 k-point) to 3.1 min (bands at 290 k-points) on 16 vCPUs (Intel Xeon), summing to 14 min.", "BoltzTraP2, band interpolation and Boltzmann transport (12 atoms, 6 bands, 643 irreducible k-points): 11 s on 4 vCPUs (AMD EPYC).", "Together these used 3.6 vCPU-hours."]}}